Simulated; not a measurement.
{"series": "Reduction of W(VI) with 1 × L, at a net charge of −2, to W(V), with a proton for each electron", "what_changes": "the ligand L", "about": "These values are gathered from the members' own records, and the series may have further members that aren't given here. A pair of members is compared in the methods that have both. The methods disagree on it if two put it in opposite orders, each by more than any stated margin, and it's otherwise too close to tell if one is within that margin. Signs are counted likewise. A percentage is null where the mean size is within the margin. Agreement between methods doesn't show that they're right.", "quantities": [{"quantity": "standard potential against the hydrogen electrode, in V, with no outer waters", "methods_and_checks": ["Single points in def2-TZVPD and SMD water, with any CCSD(T) in a local approximation (DLPNO) and near its basis limit, on B3LYP-D4's structures and vibrations of the lowest forms that a learned potential proposed, at 25 °C. Each species' form was chosen by ωB97M-V, allowing for outer waters, and so needn't be its lowest without them, or in another method. Against 76 potentials that were measured, or follow from measured constants, ωB97M-V's values with no outer waters were 0.47 V off on average (83% of their mean size), with a mean error of +0.43. The other methods' average misses were: PBE0-D3(BJ) 0.36, r²SCAN-D4 0.27, LC-ωPBE-D3(BJ) 0.44, CCSD(T) 0.29 (on 12). Between like-charged cases that differ only in the ion or the ligand, the 104 changes were off by 29% of their measured mean size, and 99% of the 83 of 0.2 V or more had the right sign. Within one oxidation state, the 46 changes were off by 18% of their measured mean size, and 100% of the 35 of 0.2 V or more had the right sign. The check of ωB97M-V, whose marks were 0.3 V, 50% and 85%, was missed."], "members": [{"member": "chloride", "note": "[WO₂Cl(OH)₃]²⁻ + H⁺ + e⁻ ⇌ [WOCl(OH)₄]²⁻.", "ωB97M-V": -0.54, "PBE0-D3(BJ)": -0.67, "r²SCAN-D4": -0.94, "LC-ωPBE-D3(BJ)": -0.46}, {"member": "fluoride", "note": "[WO₃F(OH)]²⁻ + H₂O + H⁺ + e⁻ ⇌ [WOF(OH)₄]²⁻.", "ωB97M-V": -0.6, "PBE0-D3(BJ)": -0.81, "r²SCAN-D4": -1.03, "LC-ωPBE-D3(BJ)": -0.55}], "agreement": {"margin": 0.05, "all methods": {"on_each_member's_sign": {"agree": 2, "disagree": 0}, "on_each_pair's_order": {"agree": 1, "disagree": 0}}, "PBE0-D3(BJ) against ωB97M-V": {"on_each_member's_sign": {"agree": 2, "disagree": 0}, "on_each_pair's_order": {"agree": 1, "disagree": 0}, "mean_difference": -0.17, "mean_absolute_difference_as_percent_of_the_mean_size": 29.8, "mean_absolute_difference_in_changes_between_members_as_percent_of_their_mean_size": 133.3}, "r²SCAN-D4 against ωB97M-V": {"on_each_member's_sign": {"agree": 2, "disagree": 0}, "on_each_pair's_order": {"agree": 1, "disagree": 0}, "mean_difference": -0.415, "mean_absolute_difference_as_percent_of_the_mean_size": 72.8, "mean_absolute_difference_in_changes_between_members_as_percent_of_their_mean_size": 50.0}, "LC-ωPBE-D3(BJ) against ωB97M-V": {"on_each_member's_sign": {"agree": 2, "disagree": 0}, "on_each_pair's_order": {"agree": 1, "disagree": 0}, "mean_difference": 0.065, "mean_absolute_difference_as_percent_of_the_mean_size": 11.4, "mean_absolute_difference_in_changes_between_members_as_percent_of_their_mean_size": 50.0}}}]}